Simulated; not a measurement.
{"formula": "Ti4InC", "space_group": "Cmcm", "property": "magnetic ground state among collinear orders", "method": {"name": "r²SCAN", "program": "dft", "known_error": "On metals with no moment on V to Ni or in an f shell in our tests, it told rightly whether a magnet has a net moment or is an antiferromagnet in 4 of 7, gave moments to 7 of 18 that have no magnetic order, and made weak magnets' moments several times too large. Its competing phases and elements may have used any of our builds. Put on one zero, their energies agreed within 0.13 meV per atom in nine of ten, but about one magnetic run in fifty ended in another state."}, "notes": ["The moments are spins alone, and a site's is that within a sphere whose radius is about 0.4 of its atom's shortest bond.", "A label such as Ti1 counts that element's sites, in the structure's order.", "r²SCAN can give a metal moments that are too large, or that the real one lacks, and can choose the wrong order."], "caution": "Some of these results are doubtful; see the notes after them.", "values": {"magnetic_order": "antiferromagnetic", "kind_of_order_is_decided_in_this_method": true, "net_moment_μB_per_formula_unit": 0.0, "site_moments_μB": {"Ti1": [0.04, -0.04], "Ti3": [0.52, -0.52]}, "list_of_orders": [{"order": "the ground state's order (spins opposed in none of the Ti3–Ti3 pairs at 2.62 Å, all at 2.93 Å and none at 5.86 Å)", "energy_meV_per_magnetic_atom": -14.6}, {"order": "spins opposed in none of the Ti3–Ti3 pairs at 2.62 Å, all at 2.93 Å and all at 5.86 Å", "energy_meV_per_magnetic_atom": -10.5}, {"order": "spins opposed in none of the Ti3–Ti3 pairs at 2.62 Å, none at 2.93 Å, all of the Ti2–Ti3 pairs at 2.98 Å and all of the Ti3–Ti3 pairs at 5.86 Å", "energy_meV_per_magnetic_atom": -1.8}, {"order": "parallel spins", "energy_meV_per_magnetic_atom": 0}, {"order": "spins opposed in all of the Ti3–Ti3 pairs at 2.62 Å, none at 2.93 Å and none at 5.86 Å (0.2 μB on only half of the Ti)", "energy_meV_per_magnetic_atom": 19.1}]}, "structure": {"cell": {"a": 4.373, "b": 14.56, "c": 5.946}, "sites": [["Ti", "4a", 0, 0, 0], ["Ti", "4c", 0, 0.3947, 0.25], ["Ti", "8f", 0, 0.2006, 0.5029], ["In", "4c", 0, 0.6077, 0.25], ["C", "4c", 0, 0.9002, 0.25]], "relaxed_in": "r²SCAN", "starting_structure": "a calculated one from the Alexandria database"}, "ground_state": {"method": "r²SCAN", "program": "dft", "energy_above_hull_meV_per_atom": 77}, "notes_on_the_results": {"notes": ["By their coarse meshes of k-points, the list's energies can be several meV off.", "In a separate calculation of its elastic constants at 0 K, a strain lowered the structure's energy, so it came out mechanically unstable. These values are for it undistorted.", "Spins are parallel out to 2.62 Å, and opposed in all of the Ti3–Ti3 pairs at 2.94 Å and in all at 3.01 Å. The spins form alternating (001) layers, 3.0 Å apart.", "This is the lowest state found from 16 collinear starts. The list's distances and energies, per magnetic atom, are from rougher runs with fewer k-points, on the structure relaxed from parallel spins. With the two compared states relaxed and with the full k-points, this state lies 16.2 meV per magnetic atom below parallel spins. The list leaves out further states, from +3.3 up. The atoms that count as magnetic here are half of the Ti."]}}